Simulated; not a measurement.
{"formula": "Ba3ZrIr2O9", "space_group": "P6_3/mmc", "property": "lattice thermal conductivity", "of": {"temperature_K": 600}, "method": {"name": "the phonons' Boltzmann equation with three-phonon, four-phonon and isotope scattering but none by electrons, and wave-like tunnelling between branches, on forces from r²SCAN", "program": "The DFT code, phono3py 4.13 and FourPhonon 1.3, with our own scripts for the force constants", "known_error": "In our test of r²SCAN near 300 K on 44 crystals that are bonded in three dimensions, it lay typically 13% above single crystals' measured values and 50% above polycrystals', and one in ten was off by a factor of 2. None of those was a metal or a magnet, or held hydrogen."}, "notes": ["The crystal is taken as perfectly ordered, and any mixing of its elements on one kind of site, as in a solid solution, would usually lower the conductivity, and greatly if their masses differ widely.", "The conductivity is a mean over directions, for the perfect lattice as it is at 0 K, whether or not that survives to this temperature.", "The force constants were fitted to the forces in 44 randomly displaced supercells, without the long-range forces of Born charges, which need a gap.", "In r²SCAN the crystal has no gap, or one of under 0.1 eV. Heat that electrons carry, which is most of a good metal's, is left out, and so is their scattering of phonons. In our test, InAs, InSb and black phosphorus, whose calculated gaps are under 0.1 eV, came within 13% of their measured conductivities. Cu, TiC and θ-TaN came within 15% of the lattice's part in published calculations that have that scattering, but W was 4 times as high. Al was about 2 to 3.5 times as high as published even without it. TiN, HfN, TaC and NbC, which were checked for their high values, were 4 to 9 times as high as published lattice parts.", "The strongest bonds set the cubic forces' share, which says little of a loosely held atom.", "The carriers' medians are weighted by the heat that each mode carries, and that of the free path needn't be the product of the other two. These medians follow whichever modes still carry the heat, so more scattering can raise them.", "Branches are counted from the lowest at each wavevector.", "The phonons' mesh has 147 wavevectors, and a listed mode's share of the heat is that of all its equivalent wavevectors together. The modes nearest Γ also stand for the longer waves that the mesh misses, so their shares, and those of the lowest frequencies, depend on the mesh.", "Tunnelling between branches is in the conductivity, and is left out of the shares of the heat and of the medians.", "An element's sites are numbered in the order in which the structure lists them.", "The heat capacity and the diffusivity too are the vibrations' alone.", "The supercells' electrons are smeared by 0.2 eV, which weakens any anomaly that comes from the Fermi surface.", "Wavevectors q are in the reciprocal axes of the conventional cell.", "The values leave out spin–orbit coupling.", "The remaining notes are on the crystal's structure and ground state.", "The ground state's two gaps alone don't show whether spin–orbit coupling has inverted the bands."], "caution": "The crystal's structure or ground state is in some doubt; see the notes after the results.", "structure": {"cell": {"a": 5.81, "c": 14.306}, "sites": [["Ba", "2b", 0, 0, 0.25], ["Ba", "4f", "1/3", "2/3", 0.0939], ["Zr", "2a", 0, 0, 0], ["Ir", "4f", "1/3", "2/3", 0.664], ["O", "6h", 0.506, 0.012, 0.25], ["O", "12k", 0.1703, 0.3406, 0.583]], "relaxed_in": "r²SCAN", "starting_structure": "a calculated one from the Materials Project"}, "values": {"conductivity_W_per_m_K": 2.4, "conductivity_by_axis_W_per_m_K": {"a": 2.3, "b": 2.3, "c": 2.5}, "isotopically_pure_conductivity_W_per_m_K": 2.4, "conductivity_in_100_nm_grains_W_per_m_K": 2.0, "conductivity_by_axis_within_one_100_nm_grain_W_per_m_K": {"a": 2.0, "b": 2.0, "c": 2.2}, "frequency_below_which_heat_is_carried_in_100_nm_grains_cm-1": {"50%": 64, "90%": 274}, "percent_of_heat_by_the_lowest_three_branches_in_100_nm_grains": 46, "lattice_thermal_diffusivity_mm2_per_s": 0.86, "isochoric_heat_capacity_MJ_per_m3_K": 2.8, "heat_carriers": {"median_free_path_nm": 16, "median_speed_km_per_s": 2.6, "median_lifetime_ps": 6.2, "percent_of_heat_capacity_that_carries_half_the_heat": 0.71}, "frequency_below_which_heat_is_carried_cm-1": {"50%": 57, "90%": 231}, "percent_of_heat_by_frequency_cm-1": {"0 to 50": 29, "50 to 100": 46, "100 to 150": 8, "150 to 200": 4, "200 to 250": 3, "250 to 300": 3, "300 to 350": 3, "over 350": 3}, "percent_of_heat_by_branch": {"1": 16, "2": 19, "3": 15, "4": 5, "5": 14, "6": 1, "7 to 90": 31}, "modes_that_carry_the_most_heat": [{"branch": 3, "at": "q = (1/7, 0, 0)", "equivalent_wavevectors": 6, "frequency_cm-1": 50, "speed_km_per_s": 4.9, "lifetime_ps": 11, "percent_of_heat": 10.7}, {"branch": 5, "at": "q = (1/7, 0, 1/3)", "equivalent_wavevectors": 12, "frequency_cm-1": 64, "speed_km_per_s": 4.6, "lifetime_ps": 6.2, "percent_of_heat": 8.6}, {"branch": 2, "at": "q = (1/7, 0, 1/3)", "equivalent_wavevectors": 12, "frequency_cm-1": 36, "speed_km_per_s": 2.8, "lifetime_ps": 11, "percent_of_heat": 5.4}, {"branch": 5, "at": "q = (0, 0, 1/3)", "equivalent_wavevectors": 2, "frequency_cm-1": 44, "speed_km_per_s": 5.4, "lifetime_ps": 14, "percent_of_heat": 5.0}, {"branch": 2, "at": "q = (1/7, 0, 0)", "equivalent_wavevectors": 6, "frequency_cm-1": 28, "speed_km_per_s": 2.9, "lifetime_ps": 13, "percent_of_heat": 4.4}, {"branch": 1, "at": "q = (1/7, 0, 1/3)", "equivalent_wavevectors": 12, "frequency_cm-1": 36, "speed_km_per_s": 2.8, "lifetime_ps": 8.0, "percent_of_heat": 4.3}, {"branch": 1, "at": "q = (1/7, 0, 0)", "equivalent_wavevectors": 6, "frequency_cm-1": 28, "speed_km_per_s": 2.9, "lifetime_ps": 11, "percent_of_heat": 3.7}, {"branch": 2, "at": "q = (1/7, 1/7, 1/3)", "equivalent_wavevectors": 12, "frequency_cm-1": 52, "speed_km_per_s": 2.5, "lifetime_ps": 6.5, "percent_of_heat": 2.1}], "heat_capacity_weighted_anharmonic_linewidth_percent_of_frequency": 3.1, "cubic_forces_at_classical_thermal_displacements_percent_of_harmonic": 22, "four_phonon_percent_of_heat_carrying_phonons_scattering": 12, "tunnelling_percent_of_conductivity": 19}, "ground_state": {"method": "r²SCAN", "program": "dft", "energy_above_hull_meV_per_atom": 0, "magnetic_order": "none"}, "notes_on_the_results": {"notes": ["The conductivity would be 13% higher without four-phonon scattering, and unchanged in the relaxation-time approximation.", "Our own correction for the longest sound waves, which phono3py's mesh samples poorly, gives 14% of the conductivity.", "The grains' walls are taken to scatter every phonon. The conductivity in grains includes 0.46 W/(m K) of tunnelling, which was calculated again with the walls' scattering added to the modes' widths. The values by axis within one grain include tunnelling.", "Tunnelling isn't calculated again for the mean values without four-phonon scattering and with one isotope of each element, but is held at 0.46 W/(m K).", "By the fitted force constants, the lowest optical mode at Γ is 61 cm⁻¹, moving the atoms mostly perpendicular to c, with 43% of its kinetic energy on Ba (43% on Ba2), 24% on Ir, 17% on O (15% on O2) and 16% on Zr; and the lowest mode of the waves that double the cell, at A, is 33 cm⁻¹, moving the atoms mostly perpendicular to c, with 42% of its kinetic energy on Ba (28% on Ba2 and 14% on Ba1), 34% on Ir and 15% on O (10% on O2). Under 40 cm⁻¹ the fit can be off by tens of cm⁻¹, and can hide a weak instability. A mode can be low because its atoms are heavy, so these shares needn't show which atom is held most loosely.", "A separate calculation of its harmonic spectrum, by frozen waves, found no imaginary mode at its own wavevectors.", "The remaining notes are on the crystal's structure and ground state.", "The ground state's bands, in r²SCAN, touch or overlap only slightly, and that functional can close a real gap."]}, "run_times": {"this_property": ["Drawing of randomly displaced supercells: 2 s on 4 vCPUs (AMD EPYC).", "r²SCAN single point, 48 runs: from 41 s (90 atoms, 18 k-points) to 5.1 min (150 atoms, 36 k-points) on 16 vCPUs (AMD EPYC), summing to 77 min.", "phono3py and FourPhonon, phonon Boltzmann transport with three-phonon scattering and randomly sampled four-phonon processes, after a fit of force constants to given forces (30 atoms, 147 three-phonon q-points): 2.5 min on 16 vCPUs (Intel Xeon).", "Together these used 21 vCPU-hours."]}}